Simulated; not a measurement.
{"formula": "BiHP4O12", "space_group": "P-1", "property": "relaxed structure and formation energy", "method": {"name": "r²SCAN", "program": "dft", "known_error": "On oxides and halides in our tests, it missed measured formation enthalpies by 0.07 eV per atom and volumes by 1% on average. Its competing phases and elements may have used any of our builds. Put on one zero, their energies agreed within 0.13 meV per atom in nine of ten, but about one magnetic run in fifty ended in another state."}, "notes": ["A learned potential took the relaxation's first steps, and DFT finished it. No distortion of lower symmetry was looked for, except any that an order of spins or orbitals brings, so the crystal may be unstable against one.", "The values with spin–orbit coupling rest on a further run, with no atom moved. All the others leave it out. In our tests on four compounds of Pb, formation energies lay 0.12 eV per atom below measured enthalpies on average without the coupling, and 0.03 below with it.", "The hull is built from a list of measured and predicted phases of these elements, in the same method. Most of those were relaxed by a learned potential and then loosely by DFT, which in a few left the potential's cell as it was.", "Without spin–orbit coupling, which lowers free atoms of Tl, Pb, Bi and Po, the cohesive energy is too high.", "A label such as P1 counts that element's sites, in the structure's order.", "Our list of phases has no other structure of this formula, so none was compared.", "With spin–orbit coupling a gap in r²SCAN is usually too narrow, so it needn't be nearer the real one than the gap without."], "values": {"formation_energy_eV_per_atom": -2.095, "energy_above_hull_meV_per_atom": 0, "cohesive_energy_eV_per_atom": 5.0, "band_gap_eV": 5.77, "gap_is_direct": false, "least_direct_gap_eV": 5.79, "density_g_per_cm3": 3.81, "volume_Å3_per_atom": 12.74, "magnetic_order": "none", "formation_energy_with_spin_orbit_eV_per_atom": -2.061, "band_gap_with_spin_orbit_eV": 4.66, "least_direct_gap_with_spin_orbit_eV": 4.68, "dimensions_of_bonding": 3, "is_polar": false, "nearest_neighbours_Å": {"H–O": 0.99, "P–O": 1.47, "Bi–O": 2.32}, "neighbours": {"Bi": "7 O at 2.32 to 2.54 Å", "H": "1 O at 0.99 Å, facing 1 O at 1.85 Å (O–H···O 156°)", "P1, P2, P3 and P4": "4 O at 1.47 to 1.62 Å", "O1, O2, O3, O6, O7, O8 and O10": "1 P at 1.47 to 1.50 Å and 1 Bi at 2.32 to 2.54 Å (P–O–Bi 134 to 146°)", "O4, O5, O11 and O12": "2 P at 1.56 to 1.62 Å (131 to 138° apart)", "O9": "1 H at 0.99 Å and 1 P at 1.55 Å"}, "lowest_mixture_of_other_formulas": [{"formula": "BiP3O9", "space_group": "P2_1/c", "share_of_atoms": 0.722, "formation_energy_eV_per_atom": -2.166, "structure_is_from": "the Materials Project"}, {"formula": "HPO3", "space_group": "Pbcm", "share_of_atoms": 0.278, "formation_energy_eV_per_atom": -1.88, "structure_is_from": "our own calculations"}], "energy_above_that_mixture_meV_per_atom": -9}, "measured": ["Measured at an unlisted temperature: a = 7.062 Å, b = 8.625 Å, c = 8.866 Å, α = 98.49°, β = 112.17° and γ = 108.54° (Palkina and Jost, Acta Crystallographica B 31, 2285, 1975; COD 2106719). The relaxed volume is 1.6% larger. In the measured cell, the relaxed fractional coordinates put every atom within 0.10 Å of its measured place.", "Measured: volume 12.54 Å³/atom (diffraction)."], "structure": {"cell": {"a": 7.106, "b": 8.645, "c": 8.877, "alpha": 98.75, "beta": 112.02, "gamma": 107.86}, "sites": [["Bi", "2i", 0.0966, 0.2636, 0.261], ["H", "2i", 0.482, 0.8579, 0.7583], ["P", "2i", 0.0795, 0.3855, 0.6599], ["P", "2i", 0.2073, 0.1921, 0.893], ["P", "2i", 0.3884, 0.7104, 0.42], ["P", "2i", 0.4304, 0.8708, 0.1591], ["O", "2i", 0.0416, 0.0305, 0.7563], ["O", "2i", 0.1125, 0.5678, 0.696], ["O", "2i", 0.1734, 0.3156, 0.5547], ["O", "2i", 0.1709, 0.3526, 0.8421], ["O", "2i", 0.1793, 0.7372, 0.4252], ["O", "2i", 0.1927, 0.8009, 0.0421], ["O", "2i", 0.2414, 0.2122, 0.0716], ["O", "2i", 0.3226, 0.5407, 0.3012], ["O", "2i", 0.4331, 0.9385, 0.8092], ["O", "2i", 0.4429, 0.2393, 0.3985], ["O", "2i", 0.4494, 0.2286, 0.9026], ["O", "2i", 0.4783, 0.8585, 0.3452]], "relaxed_in": "r²SCAN", "before_relaxation": {"source": "a measured one from the Crystallography Open Database", "space_group": "P-1", "cell": {"a": 7.062, "b": 8.625, "c": 8.866, "alpha": 98.49, "beta": 112.17, "gamma": 108.54}, "sites": [["Bi", "2i", 0.0984, 0.2634, 0.2621], ["H", "2i", 0.468, 0.854, 0.759], ["P", "2i", 0.0835, 0.3884, 0.6614], ["P", "2i", 0.211, 0.1955, 0.8947], ["P", "2i", 0.3883, 0.7013, 0.4188], ["P", "2i", 0.4308, 0.8717, 0.1597], ["O", "2i", 0.0348, 0.0314, 0.7566], ["O", "2i", 0.1175, 0.5707, 0.6969], ["O", "2i", 0.1736, 0.3176, 0.552], ["O", "2i", 0.1774, 0.3574, 0.8435], ["O", "2i", 0.1791, 0.7373, 0.4234], ["O", "2i", 0.191, 0.8028, 0.044], ["O", "2i", 0.248, 0.2162, 0.0745], ["O", "2i", 0.3181, 0.5372, 0.2969], ["O", "2i", 0.4294, 0.9379, 0.8094], ["O", "2i", 0.4408, 0.2415, 0.4008], ["O", "2i", 0.4512, 0.2296, 0.9012], ["O", "2i", 0.4823, 0.8612, 0.346]]}}, "notes_on_the_results": {"notes": ["Through its 7 O, Bi shares corners with 7 P. Through their 4 O, P1 to P3 each share corners with 2 Bi and 2 P (P–O–P 131 to 138°). Through its 4 O, P4 shares corners with 1 Bi and 2 P (P–O–P 134 to 138°).", "The formation energy is relative to rhombohedral Bi, H₂ molecules, black P (measured enthalpies usually start from red P or else from white P, which lies higher) and O₂ molecules.", "The relaxed crystal is itself among the listed phases, one from the Materials Project, and the Materials Project or the COD lists a sample in its space group.", "No moments survive from a start with parallel spins.", "The band gap is indirect, from the zone-boundary point k = (0, 0.5, 0) to a point near k = (0.21, 0.1, 0.15). The least direct gap lies at a point near k = (0.24, 0.1, 0.13). Here k is in the reciprocal axes of the conventional cell.", "Without spin–orbit coupling, a wide gap in r²SCAN of an oxide of Bi is typically within about 10% of the measured edge of absorption."]}, "run_times": {"relaxation_and_ground_state": ["The learned potential PET-MAD, first guess at the structure, which DFT may not use (36 atoms): 20 s on 4 vCPUs (Intel Xeon).", "r²SCAN single point, 3 runs (36 atoms): from 8 s (18 k-points) to 23 s (96 k-points) on 16 vCPUs (AMD EPYC), summing to 46 s.", "r²SCAN relaxation (36 atoms, 24 k-points, 7 steps): 23 s on 16 vCPUs (AMD EPYC).", "r²SCAN single point with band energies, 3 runs (36 atoms, 24 k-points): from 14 s (bands at 15 k-points) to 29 s (bands at 107 k-points) on 16 vCPUs (AMD EPYC), summing to 68 s.", "r²SCAN+SOC single point with band energies, 2 runs (36 atoms, 18 k-points): 32 s (bands at 15 k-points) and 39 s (with a search for the band edges over many further k-points) on 16 vCPUs (AMD EPYC).", "Together these used 57 vCPU-minutes."]}}